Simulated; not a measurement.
{"formula": "LaPd12", "space_group": "I4/mmm", "property": "optical response and colour of a metal", "method": {"name": "r²SCAN", "program": "dft", "known_error": "In our tests on 21 metals, its reflectance near 633 nm missed the measured one by 4 percentage points in the median, but by 19 to 28 in copper, TiN and AuAl₂, and in an earlier test by 38 in VN."}, "notes": ["The spectrum is that of independent particles, without local fields or spin–orbit coupling. The free electrons' damping isn't calculated, but taken as 0.1 eV. The transitions between bands are smeared by 0.1 eV, and their lifetimes, which would smooth peaks and dips, are left out.", "A reflectance is a flat surface's at normal incidence, and the colour is that of its mirror reflection in daylight. They and ε are means over polarisations. The film is free-standing and has that mean ε, and the sunlight is AM1.5G. The sphere is far smaller than the wavelength, and a value for a range is a mean over photon energy.", "r²SCAN misplaces the f levels of La, so the transitions from or to them are unreliable.", "The lowest plasmon is taken as the first energy at which ε₁ rises through zero with an ε₂ under 2, or under 5 if that zero is sharp. The strongest peak of energy loss can lie far higher. Over 8 eV ε₁ often grazes zero, so the plasmon can be many eV wide, and another zero could have counted. Its energy hasn't been tested against measurement."], "structure": {"cell": {"a": 9.068, "c": 5.243}, "sites": [["La", "2a", 0, 0, 0], ["Pd", "8f", 0.25, 0.25, 0.25], ["Pd", "8i", 0.3519, 0, 0], ["Pd", "8j", 0.2797, 0.5, 0]], "relaxed_in": "r²SCAN", "starting_structure": "a calculated one from the Alexandria database"}, "values": {"unscreened_plasma_energy_of_free_electrons_eV": 3.27, "least_unscreened_plasma_energy_over_polarisations_eV": 2.92, "polarisation_of_plasmon_and_onset": "along c", "lowest_plasmon_eV": 8.52, "interband_onset_eV": null, "reflectance_percent": {"450 nm": 55, "550 nm": 59, "633 nm": 60, "650 nm": 61}, "permittivity_at_633_nm": {"ε1": -6.2, "ε2": 20}, "interband_ε2": {"0.5 eV": 107, "0.75 eV": 65, "1 eV": 39, "1.25 eV": 32, "1.5 eV": 28, "2 eV": 19, "3 eV": 13, "5 eV": 5.5}, "plasmonic_quality_−ε1/ε2_at_633_nm": 0.31, "colour_CIELAB": {"L*": 81, "a*": 0, "b*": 3, "C*": 3}, "sunlight_absorbed_by_an_opaque_piece_percent": 35, "daylight_through_a_10_nm_film_percent": 23, "width_of_hyperbolic_range_eV": 0.0, "absorption_of_a_small_sphere_in_water_um2_per_um3": {"400 to 700 nm": 16, "700 to 1350 nm": 4.5}, "mean_interband_ε2_from_800_to_2500_nm": 49}, "ground_state": {"method": "r²SCAN", "program": "dft", "energy_above_hull_meV_per_atom": 27, "magnetic_order": "none"}, "notes_on_the_results": {"notes": ["The free electrons' plasma energy is 3.27 eV (2.9 across c and 3.9 along c). The plasmon is given for light polarised along c, where the crystal conducts best. With the transitions between bands, the lowest plasmon lies at 8.52 eV, where that polarisation's ε₁ rises through zero and ε₂, with the free electrons' part, is 1.0.", "For light polarised along c, the ε₂ of the transitions between bands is already over 1 at 0.3 eV, the lowest energy that is looked at, so no onset is given. A clear window, in which it stays under 1 just above the plasmon, is looked for only where the plasmon lies under 5 eV.", "At 633 nm, depending on the polarisation, it reflects 59% across c and 62% along c, a contrast of 3 points.", "The absorption of a small sphere of it in water has no strong, clear peak between 0.5 and 5 eV, but rises to 97 μm² per μm³ by 5 eV. The sphere's plasmon needs ε₁ near −3.5 and a small ε₂."]}, "run_times": {"this_property": ["r²SCAN single point with independent-particle optics (13 atoms, 320 k-points, 80-point k-mesh for the optics, 252 bands, k·p interpolation between the k-points): 3.0 min on 4 vCPUs (Intel Xeon)."]}}